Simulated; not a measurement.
{"formula": "Mg2Co3Ni", "space_group": "R-3m", "property": "electric field gradients and quadrupole couplings", "method": {"name": "r²SCAN", "program": "our DFT code", "known_error": "In our tests on 74 crystals, none a known magnet or with a U, 83 quadrupole couplings lay typically 10% from the measured ones, but small ones can be far off, and in four salts with nearly degenerate d orbitals Fe's Mössbauer splittings were mostly 1.6 to 3 times too large."}, "notes": ["The gradients are for atoms at rest. Vzz is the tensor's principal value of largest size. A coupling is the size of eQVzz/h, for the isotope's tabulated quadrupole moment Q (Stone, IAEA, INDC(NDS)-0833, 2021).", "The gradient at Ni is less sure than the known error says. In our repeats of gradients over 0.3 × 10²¹ V/m² that passed our other checks, our DFT code's and VASP's sizes differed by over a quarter at 17 of 48 sites of Ni and 12 of 44 of Ir, against 4% of all others.", "The gradients are those of the magnetic state, whose order, uneven filling of the orbitals or slight distortion can give a site a gradient or an asymmetry that the structure's symmetry forbids. Where it makes a site's atoms differ, the largest is given. An NQR line leaves out the hyperfine field of that order, which would split it.", "The remaining notes are on the crystal's structure and ground state.", "r²SCAN puts the magnetic metals Cr, Fe and Co too low in energy beside many of their compounds, so one that has been made can seem unstable, most of all where that element is among its competing phases.", "r²SCAN can give a metal moments that are too large, or that the real one lacks, and can choose the wrong order."], "caution": "Some of these results are doubtful; see the notes after them.", "structure": {"cell": {"a": 4.748, "c": 12.18}, "sites": [["Mg", "6c", 0, 0, 0.3741], ["Co", "9d", 0.5, 0, 0.5], ["Ni", "3a", 0, 0, 0]], "relaxed_in": "r²SCAN", "starting_structure": "a calculated one from the Alexandria database"}, "values": {"sites": {"Mg": {"Vzz_1e21_V_per_m2": 0.02}, "Co": {"Vzz_1e21_V_per_m2": -4.05, "asymmetry": 0.8, "Vzz_axis": "at 32° to its shortest bond (to Co)", "isotope": "59Co", "quadrupole_coupling_size_MHz": 41.1, "highest_NQR_line_MHz": 8.21}, "Ni": {"Vzz_1e21_V_per_m2": -2.53, "asymmetry": 0.0, "isotope": "61Ni", "quadrupole_coupling_size_MHz": 9.92, "highest_NQR_line_MHz": 4.96}}}, "ground_state": {"method": "r²SCAN", "program": "our DFT code", "energy_above_hull_meV_per_atom": 50, "magnetic_order": "ferromagnetic"}, "notes_on_the_results": {"notes": ["By Löwdin's projections, Co's d orbitals hold 7.86 electrons, and dxy + dx²−y² − (dxz + dyz)/2 − dz² is +0.10, with z along the axis of Vzz. These counts move charge from anions to cations, so they compare only between sites with like neighbours, and to about 0.03 electron. A positive imbalance makes Vzz more positive, but uneven p orbitals, which aren't counted, often outweigh it.", "At Mg and Ni, a coarser mesh of k-points may change the gradient by up to a quarter, or by 0.04 × 10²¹ V/m² where it is small.", "At Mg the asymmetry comes out as 0.00, and 25Mg's coupling and highest NQR line as 0.117 and 0.035 MHz. Only Vzz is given as a value, and it shows only that the gradient is near zero, since in a metal so small a one may be mostly the k-mesh's noise.", "Where the asymmetry is near 1, Vzz's sign and axis say little."]}, "run_times": {"this_property": ["Our DFT code, r²SCAN single point with electric field gradients, 2 runs (6 atoms, spin-polarised): 38 s (2,646 k-points) and 61 s (17×17×17 k-mesh) on 16 vCPUs (AMD EPYC).", "Our DFT code, r²SCAN single point (6 atoms, 1,296 k-points, spin-polarised): 67 s on 4 vCPUs (AMD EPYC).", "Together these used 31 vCPU-minutes."]}}